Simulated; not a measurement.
{"formula": "SrAgMgF6", "space_group": "P4_2nm", "property": "orbital make-up of the electronic states", "method": {"name": "r²SCAN, with Löwdin's projections of the states", "program": "our DFT code", "known_error": "In our tests on 61 crystals, our DFT code and VASP agreed within 0.05 eV on a centre and 1 point on a share nine times in ten, but another choice of orbitals often changes a share by 10 to 60% of itself, and typically moves a centre by 0.1 eV, or by 0.3 for an early metal's d and 0.7 for a metal's p."}, "notes": ["Our DFT code projects the states on free atoms' orbitals, made orthogonal by Löwdin's method, and our own script averages over energy, so counts and shares are approximate.", "A shell's centre is the mean energy of the middle 80% of its filled states, over all its element's atoms, and its marks are the means around their 10% and 90% points. Its count includes its share of the bonds, so a formally empty shell has one too.", "What a shell has below the lowest energy that is counted, as in the 2s bands of N, O and F, is left out, so its count can be short.", "Energies are from the valence-band top, and states are counted down to −12 eV. A shell may have gaps between its marks, so its centre is a mean and needn't be a level. Weight in a distant band can pull a mark far out, and the centre too.", "The shares of the highest filled and the lowest empty state are means over any states that are degenerate with them. Those within 0.3 eV can differ, since a flatter band nearby can outweigh that state.", "The rest of the states lies in shells that aren't named, such as most elements' outer s, or in no orbital, as between the atoms. Most metals' empty p shells aren't projected on, so their neighbours' counts and shares take in part of that weight.", "The empty d shell of Sr is projected on for the shares, and not for the counts.", "The d shell of Sr is wide enough to take in part of the neighbours' states, so its weight in the filled states can be too high.", "The remaining notes are on the crystal's structure and ground state.", "r²SCAN can choose the wrong magnetic order, or give one to a crystal that really has none."], "caution": "The crystal's structure or ground state is in some doubt; see the notes after the results.", "values": {"filled_shells": {"Ag 4d": {"electrons_per_atom": 9.3, "centre_eV": -2.38, "lower_mark_eV": -4.4, "upper_mark_eV": -0.5}, "F 2p": {"electrons_per_atom": 5.8, "centre_eV": -2.69, "lower_mark_eV": -4.1, "upper_mark_eV": -1.4}}, "shares_within_0.3_eV_of_the_valence_band_top_percent": {"Ag 4d": 54, "F 2p": 43, "the rest": 2}, "shares_within_0.3_eV_of_the_conduction_band_bottom_percent": {"Ag 4d": 61, "F 2p": 35, "Sr 4d": 1, "the rest": 3}, "shares_of_the_highest_filled_state_percent": {"Ag 4d": 54, "F 2p": 44, "the rest": 2}, "shares_of_the_lowest_empty_state_percent": {"Ag 4d": 62, "F 2p": 34, "Sr 4d": 1, "the rest": 3}}, "structure": {"cell": {"a": 5.027, "c": 10.463}, "sites": [["Ag", "2a", 0, 0, 0], ["Sr", "2a", 0, 0, 0.3261], ["Mg", "2a", 0, 0, 0.6641], ["F", "4c", 0.1748, 0.1748, 0.8108], ["F", "4c", 0.204, 0.204, 0.5163], ["F", "4c", 0.2255, 0.2255, 0.154]], "relaxed_in": "r²SCAN", "starting_structure": "a calculated one from the Alexandria database"}, "ground_state": {"method": "r²SCAN", "program": "our DFT code", "energy_above_hull_meV_per_atom": 119, "magnetic_order": "antiferromagnetic"}, "notes_on_the_results": {"notes": ["The remaining notes are on the crystal's structure and ground state.", "Without a U, the gap in r²SCAN of a compound with moments on an open d shell can be several times too narrow."]}, "run_times": {"this_property": ["Our DFT code, r²SCAN single point with density of states, 2 runs (36 atoms, 54 k-points, 396-point k-mesh for the density of states, spin-polarised): 7.8 to 8.8 min each on 16 vCPUs (AMD EPYC).", "Of these, the runs added for the analysis of the shells (methods run: r²SCAN) used 2.3 vCPU-hours.", "Of these, the runs added for the analysis of the band edges (methods run: r²SCAN) used 2.1 vCPU-hours.", "A calculation may also rest on runs that weren't added for it."]}}